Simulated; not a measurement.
{"material": "KTa₀.₅Nb₀.₅O₃/LaScO₃ on DyScO₃(001)", "family": "junctions of perovskite oxides", "design": {"substrate": "DyScO3", "face": "001", "first": "KTa0.5Nb0.5O3", "second": "LaScO3"}, "junction": "KTa₀.₅Nb₀.₅O₃/LaScO₃ on DyScO₃(001)", "structure": "perovskite", "substrate": "DyScO₃", "face": "(001)", "method": {"program": "dft", "version": "0.2.0 for most permittivities and relaxations of superlattices", "settings": "PAW at 520 eV. Each layer is relaxed in r²SCAN as a strained bulk crystal. Its band edges are those of a dielectric-dependent hybrid, which is PBE0 with its share of exact exchange set once to the inverse of the layer's electronic permittivity in r²SCAN. r²SCAN adds the shifts from a finer k-mesh and from spin–orbit coupling. The potentials at the atoms of an r²SCAN superlattice line up the two layers, whose middles are held while the interfaces relax, and the barriers are the mean of its two interfaces'."}, "check_against_measurements": {"summary": "The barrier for holes was compared with five measured junctions (Schafranek et al., 2011; Treske et al., 2015; Baniecki et al., 2017; Kim et al., 2019; Hoffmann et al., 2026), which are too few for a verdict. Two of the five are photoemission values that their authors think 0.3 and 0.4 eV too small, and two more junctions were left out since laboratories disagree. Its mean error was 0.58 eV in a value, more than the measured values' mean size of 0.34 eV, and 0.43 eV in a change between two junctions, which beats predicting no change (0.73 eV) only through one of the five. Two barriers calculated as 1.1 eV were measured as 0.16 and 0.30 eV, and one calculated as −0.54 eV as 0.15 eV. HSE06, which hadn't been chosen beforehand, did better on the same five, with 0.37 eV in a value and 0.16 eV in a change. The barrier for electrons did worse than predicting no change, with a mean error of 1.2 eV on six junctions, whose values were derived from valence offsets and gaps, or from tunnelling fits that their authors call underestimates (Kim et al., 2017 and 2019; Cho et al., 2021). Alloys and the gaps are unchecked.", "properties": {"barrier for holes": {"bar": "missed, with too few cases, an error in a change of 0.43 eV, against a bar of 0.35 and 0.73 for predicting no change, and an error in a value of 0.58 eV, against a bar of 0.17", "least_change_taken_as_resolved": "0.75 eV"}}, "failed": {"barrier for electrons": "an error in a change of 0.83 eV, against a bar of 0.13 and 0.27 for predicting no change"}}, "warnings": "An alloy is one small ordered cell, the interfaces are undoped, and the atoms don't vibrate. Whether a layer could be grown, or would relax its strain, separate or take another structure, is untested. Each bulk layer keeps a centre of inversion, so a ferroelectric is calculated unpolarised. The superlattice's free planes can polarise. In five junctions with a titanate, barring their moves in the plane changed the r²SCAN line-up by up to 0.05 eV. Relaxed in the DFT code's r²SCAN, eleven alloys' lattice constants lay from 0.1% below to 0.8% above the interpolated ones, so an alloy's strains can be out by that much. Two B cations in equal amounts are in rock-salt order, whose gap may be far from a random alloy's. The layers share an AO plane at one interface and a BO₂ plane at the other, and the barriers are the mean of the two. Those planes leave no charge even where the cations' valences differ, so any electron gas is left out.", "definitions": "The barrier for electrons is the second layer's conduction edge less the first's, and that for holes is the first's valence edge less the second's. Of the four methods, the last is the result, and the only one that the check against measurements speaks of. The substrate only sets the lattice in the plane. Strain is positive under tension, against a lattice that in an alloy is interpolated linearly between calculated ones.", "barriers_from_the_first_layer_into_the_second_eV": {"r²SCAN": {"electrons": 2.565, "holes": -0.349}, "HSE06": {"electrons": 2.96, "holes": -0.34}, "dielectric-dependent hybrid": {"electrons": 2.974, "holes": -0.195}, "that hybrid with spin–orbit coupling": {"electrons": 3.061, "holes": -0.198}}, "calculated_alignment": "staggered (type II)", "layers": [{"material": "KTa₀.₅Nb₀.₅O₃", "is_an_ordered_model_of_an_alloy": true, "strains_along_the_cell_vectors_in_the_plane_percent": [-1.42, -1.42], "principal_strains_in_the_plane_percent": [-1.42, -1.42], "strain_along_the_growth_percent": 0.55, "mean_bonds_A": {"Ta–O": 1.98, "Nb–O": 1.982}, "mean_B_O_B_angles_degrees": {"in the plane": 180.0, "across the plane": 180.0}, "electronic_permittivity_r2scan": 5.25, "share_of_exact_exchange": 0.19, "orbitals_of_the_edges_r2scan": {"valence": {"O 2p": 1.0}, "conduction": {"Ta 5d": 0.427, "Nb 4d": 0.569}}, "gap_eV": {"r²SCAN": 2.282, "HSE06": 3.204, "dielectric-dependent hybrid": 3.432, "that hybrid with spin–orbit coupling": 3.348}, "structure_before_relaxing_A": {"symbols": ["O", "O", "O", "O", "O", "O", "O", "O", "O", "O", "O", "O", "Ta", "Nb", "Nb", "Ta", "K", "K", "K", "K"], "cell": [[5.567, 0.0, 0.0], [0.0, 5.567, 0.0], [0.0, 0.0, 8.054661]], "positions": [[1.252575, 1.530925, -0.201368], [4.036075, 1.252575, 0.201368], [1.530925, 4.314425, -0.201368], [4.314425, 4.036075, 0.201368], [0.278348, 0.0, 2.013665], [2.505152, 2.7835, 2.013665], [1.252575, 1.530925, 4.228698], [4.036075, 1.252575, 3.825962], [1.530925, 4.314425, 4.228698], [4.314425, 4.036075, 3.825962], [-0.278348, 0.0, 6.040995], [3.061848, 2.7835, 6.040995], [0.0, 0.0, 0.0], [2.7835, 2.7835, 0.0], [0.0, 0.0, 4.02733], [2.7835, 2.7835, 4.02733], [2.7835, 0.0, 2.013665], [0.0, 2.7835, 2.013665], [2.7835, 0.0, 6.040995], [0.0, 2.7835, 6.040995]]}, "structure_after_relaxing_A": {"symbols": ["O", "O", "O", "O", "O", "O", "O", "O", "O", "O", "O", "O", "Ta", "Nb", "Nb", "Ta", "K", "K", "K", "K"], "cell": [[5.567, 0.0, 0.0], [0.0, 5.567, 0.0], [-8.7e-05, 0.0, 8.030036]], "positions": [[1.391841, 1.392244, 8.029934], [4.174718, 1.391893, 9.8e-05], [1.392195, 4.175107, 8.029938], [4.175071, 4.174756, 0.000102], [1.1e-05, -7.7e-05, 2.003218], [2.783446, 2.783423, 2.0118], [1.391174, 1.391607, 4.015116], [4.175385, 1.391256, 4.014916], [1.391528, 4.175744, 4.01512], [4.175739, 4.175393, 4.01492], [5.566902, 7.7e-05, 6.026818], [2.783467, 2.783577, 6.018236], [-0.0, -0.0, -0.0], [2.7835, 2.7835, -0.0], [-4.4e-05, -0.0, 4.015018], [2.783456, 2.7835, 4.015018], [2.783409, -3.9e-05, 2.007546], [4.7e-05, 2.783461, 2.007472], [2.783504, 3.9e-05, 6.02249], [-0.000134, 2.783539, 6.022564]]}}, {"material": "LaScO₃", "is_an_ordered_model_of_an_alloy": false, "strains_along_the_cell_vectors_in_the_plane_percent": [-2.9, -2.9], "principal_strains_in_the_plane_percent": [-2.9, -2.9], "strain_along_the_growth_percent": 2.51, "mean_bonds_A": {"Sc–O": 2.08}, "mean_B_O_B_angles_degrees": {"in the plane": 147.7, "across the plane": 151.8}, "electronic_permittivity_r2scan": 4.66, "share_of_exact_exchange": 0.215, "orbitals_of_the_edges_r2scan": {"valence": {"O 2p": 0.958, "Sc 3p": 0.005, "La 5p": 0.011, "La 5d": 0.019, "La 4f": 0.006}, "conduction": {"O 2p": 0.029, "Sc 3d": 0.633, "La 5d": 0.12, "La 4f": 0.216}}, "gap_eV": {"r²SCAN": 4.498, "HSE06": 5.824, "dielectric-dependent hybrid": 6.212, "that hybrid with spin–orbit coupling": 6.212}, "structure_before_relaxing_A": {"symbols": ["O", "O", "O", "O", "O", "O", "O", "O", "O", "O", "O", "O", "Sc", "Sc", "Sc", "Sc", "La", "La", "La", "La"], "cell": [[5.567, 0.0, 0.0], [0.0, 5.567, 0.0], [0.0, 0.0, 8.25119]], "positions": [[1.252575, 1.530925, -0.206297], [4.036075, 1.252575, 0.206297], [1.530925, 4.314425, -0.206297], [4.314425, 4.036075, 0.206297], [0.278326, 0.0, 2.062798], [2.505174, 2.7835, 2.062798], [1.252575, 1.530925, 4.331892], [4.036075, 1.252575, 3.919298], [1.530925, 4.314425, 4.331892], [4.314425, 4.036075, 3.919298], [-0.278326, 0.0, 6.188393], [3.061826, 2.7835, 6.188393], [0.0, 0.0, 0.0], [2.7835, 2.7835, 0.0], [0.0, 0.0, 4.125595], [2.7835, 2.7835, 4.125595], [2.7835, 0.0, 2.062798], [0.0, 2.7835, 2.062798], [2.7835, 0.0, 6.188393], [0.0, 2.7835, 6.188393]]}, "structure_after_relaxing_A": {"symbols": ["O", "O", "O", "O", "O", "O", "O", "O", "O", "O", "O", "O", "Sc", "Sc", "Sc", "Sc", "La", "La", "La", "La"], "cell": [[5.567, 0.0, 0.0], [0.0, 5.567, 0.0], [0.0, 0.0, 8.310597]], "positions": [[1.124443, 1.661438, 7.885599], [3.907943, 1.122062, 0.424998], [1.659057, 4.444938, 7.885599], [4.442557, 3.905562, 0.424998], [0.506099, 0.13057, 2.077649], [2.277401, 2.91407, 2.077649], [1.124443, 1.661438, 4.580296], [3.907943, 1.122062, 3.730301], [1.659057, 4.444938, 4.580296], [4.442557, 3.905562, 3.730301], [5.060901, -0.13057, 6.232948], [3.289599, 2.65293, 6.232948], [0.0, -0.0, 0.0], [2.7835, 2.7835, 0.0], [-0.0, -0.0, 4.155298], [2.7835, 2.7835, 4.155298], [2.846686, -0.208468, 2.077649], [-0.063186, 2.575032, 2.077649], [2.720314, 0.208468, 6.232948], [0.063186, 2.991968, 6.232948]]}}], "superlattice": {"thicknesses_A": {"KTa₀.₅Nb₀.₅O₃": 22.1, "LaScO₃": 27.0}, "atoms_held": [1, 3, 6, 8, 11, 14, 17, 20, 23, 26, 29, 31, 34, 36, 39, 42, 45, 48, 51, 53, 56, 59, 63, 66, 70, 73, 76, 79, 82, 85, 89, 92, 95, 98, 102, 105, 108, 111, 115, 118], "structure_before_relaxing_A": {"symbols": ["O", "O", "O", "O", "O", "O", "O", "O", "O", "O", "O", "O", "O", "O", "O", "O", "O", "O", "O", "O", "O", "O", "O", "O", "O", "O", "O", "O", "O", "O", "O", "O", "O", "Ta", "Ta", "Ta", "Nb", "Nb", "Nb", "Nb", "Nb", "Ta", "Ta", "Ta", "K", "K", "K", "K", "K", "K", "K", "K", "K", "K", "K", "O", "O", "O", "O", "O", "O", "O", "O", "O", "O", "O", "O", "O", "O", "O", "O", "O", "O", "O", "O", "O", "O", "O", "O", "O", "O", "O", "O", "O", "O", "O", "O", "O", "O", "O", "O", "O", "O", "O", "Sc", "Sc", "Sc", "Sc", "Sc", "Sc", "Sc", "Sc", "Sc", "Sc", "Sc", "Sc", "Sc", "La", "La", "La", "La", "La", "La", "La", "La", "La", "La", "La", "La", "La"], "cell": [[5.567, 0.0, 0.0], [0.0, 5.567, 0.0], [-0.000239, 0.0, 49.092039]], "positions": [[1.391689, 1.392244, 49.091937], [1.391841, 1.392244, 8.029934], [1.391754, 1.392244, 16.05997], [4.174631, 1.391893, 8.030134], [4.174544, 1.391893, 16.06017], [1.392043, 4.175107, 49.091941], [1.392195, 4.175107, 8.029938], [1.392108, 4.175107, 16.059974], [4.174984, 4.174756, 8.030138], [4.174897, 4.174756, 16.060174], [1.1e-05, 5.566923, 2.003218], [5.566924, 5.566923, 10.033254], [5.566837, 5.566923, 18.06329], [2.783446, 2.783423, 2.0118], [2.783359, 2.783423, 10.041836], [2.783272, 2.783423, 18.071872], [1.391174, 1.391607, 4.015116], [1.391087, 1.391607, 12.045152], [1.391, 1.391607, 20.075188], [4.175385, 1.391256, 4.014916], [4.175298, 1.391256, 12.044952], [4.175211, 1.391256, 20.074988], [1.391528, 4.175744, 4.01512], [1.391441, 4.175744, 12.045156], [1.391354, 4.175744, 20.075192], [4.175739, 4.175393, 4.01492], [4.175652, 4.175393, 12.044956], [4.175565, 4.175393, 20.074992], [5.566902, 7.7e-05, 6.026818], [5.566815, 7.7e-05, 14.056854], [2.783467, 2.783577, 6.018236], [2.78338, 2.783577, 14.048272], [2.783293, 2.783577, 22.078308], [0.0, 0.0, 0.0], [5.566913, 0.0, 8.030036], [5.566826, 0.0, 16.060072], [2.783413, 2.7835, 8.030036], [2.783326, 2.7835, 16.060072], [5.566956, 0.0, 4.015018], [5.566869, 0.0, 12.045054], [5.566782, 0.0, 20.07509], [2.783456, 2.7835, 4.015018], [2.783369, 2.7835, 12.045054], [2.783282, 2.7835, 20.07509], [2.783409, 5.566961, 2.007546], [2.783322, 5.566961, 10.037582], [2.783235, 5.566961, 18.067618], [4.7e-05, 2.783461, 2.007472], [-4e-05, 2.783461, 10.037508], [5.566873, 2.783461, 18.067544], [2.783504, 3.9e-05, 6.02249], [2.783417, 3.9e-05, 14.052526], [5.566866, 2.783539, 6.022564], [5.566779, 2.783539, 14.0526], [5.566692, 2.783539, 22.082636], [1.124204, 1.661438, 23.73525], [1.124204, 1.661438, 32.045847], [1.124204, 1.661438, 40.356444], [3.907704, 1.122062, 24.585246], [3.907704, 1.122062, 32.895843], [3.907704, 1.122062, 41.20644], [3.907943, 1.122062, 0.424998], [1.658818, 4.444938, 23.73525], [1.658818, 4.444938, 32.045847], [1.658818, 4.444938, 40.356444], [4.442318, 3.905562, 24.585246], [4.442318, 3.905562, 32.895843], [4.442318, 3.905562, 41.20644], [4.442557, 3.905562, 0.424998], [0.50586, 0.13057, 26.237897], [0.50586, 0.13057, 34.548494], [0.50586, 0.13057, 42.859091], [2.277162, 2.91407, 26.237897], [2.277162, 2.91407, 34.548494], [2.277162, 2.91407, 42.859091], [1.124204, 1.661438, 28.740544], [1.124204, 1.661438, 37.051141], [1.124204, 1.661438, 45.361738], [3.907704, 1.122062, 27.890549], [3.907704, 1.122062, 36.201146], [3.907704, 1.122062, 44.511743], [1.658818, 4.444938, 28.740544], [1.658818, 4.444938, 37.051141], [1.658818, 4.444938, 45.361738], [4.442318, 3.905562, 27.890549], [4.442318, 3.905562, 36.201146], [4.442318, 3.905562, 44.511743], [5.060662, 5.43643, 22.082599], [5.060662, 5.43643, 30.393196], [5.060662, 5.43643, 38.703793], [5.060662, 5.43643, 47.01439], [3.28936, 2.65293, 30.393196], [3.28936, 2.65293, 38.703793], [3.28936, 2.65293, 47.01439], [5.566761, 0.0, 24.160248], [5.566761, 0.0, 32.470845], [5.566761, 0.0, 40.781442], [2.783261, 2.7835, 24.160248], [2.783261, 2.7835, 32.470845], [2.783261, 2.7835, 40.781442], [2.7835, 2.7835, 0.0], [5.566761, 0.0, 28.315546], [5.566761, 0.0, 36.626143], [5.566761, 0.0, 44.93674], [2.783261, 2.7835, 28.315546], [2.783261, 2.7835, 36.626143], [2.783261, 2.7835, 44.93674], [2.846447, 5.358532, 26.237897], [2.846447, 5.358532, 34.548494], [2.846447, 5.358532, 42.859091], [5.503575, 2.575032, 26.237897], [5.503575, 2.575032, 34.548494], [5.503575, 2.575032, 42.859091], [2.720075, 0.208468, 22.082599], [2.720075, 0.208468, 30.393196], [2.720075, 0.208468, 38.703793], [2.720075, 0.208468, 47.01439], [0.062947, 2.991968, 30.393196], [0.062947, 2.991968, 38.703793], [0.062947, 2.991968, 47.01439]]}, "structure_after_relaxing_A": {"symbols": ["O", "O", "O", "O", "O", "O", "O", "O", "O", "O", "O", "O", "O", "O", "O", "O", "O", "O", "O", "O", "O", "O", "O", "O", "O", "O", "O", "O", "O", "O", "O", "O", "O", "Ta", "Ta", "Ta", "Nb", "Nb", "Nb", "Nb", "Nb", "Ta", "Ta", "Ta", "K", "K", "K", "K", "K", "K", "K", "K", "K", "K", "K", "O", "O", "O", "O", "O", "O", "O", "O", "O", "O", "O", "O", "O", "O", "O", "O", "O", "O", "O", "O", "O", "O", "O", "O", "O", "O", "O", "O", "O", "O", "O", "O", "O", "O", "O", "O", "O", "O", "O", "Sc", "Sc", "Sc", "Sc", "Sc", "Sc", "Sc", "Sc", "Sc", "Sc", "Sc", "Sc", "Sc", "La", "La", "La", "La", "La", "La", "La", "La", "La", "La", "La", "La", "La"], "cell": [[5.567, 0.0, 0.0], [0.0, 5.567, 0.0], [-0.000239, 0.0, 49.092039]], "positions": [[1.205105, 1.498339, 48.638542], [1.391841, 1.392244, 8.029934], [1.39239, 1.391422, 16.037731], [4.174631, 1.391893, 8.030134], [4.174495, 1.39842, 16.082744], [1.496218, 4.370191, 48.627329], [1.392195, 4.175107, 8.029938], [1.386419, 4.17473, 16.03679], [4.174984, 4.174756, 8.030138], [4.170072, 4.178283, 16.078417], [0.130237, 5.579406, 1.944531], [5.566924, 5.566923, 10.033254], [5.627721, 5.568852, 18.05786], [2.689297, 2.793504, 2.069091], [2.783359, 2.783423, 10.041836], [2.702203, 2.793525, 18.069582], [1.384286, 1.38652, 4.057542], [1.391087, 1.391607, 12.045152], [1.383135, 1.413046, 20.217066], [4.184572, 1.386048, 3.982551], [4.175298, 1.391256, 12.044952], [4.101835, 1.328836, 19.975651], [1.380643, 4.180654, 4.056909], [1.391441, 4.175744, 12.045156], [1.496683, 4.291554, 20.249066], [4.179711, 4.19074, 3.983421], [4.175652, 4.175393, 12.044956], [4.249969, 4.114995, 19.973789], [5.551582, 0.000739, 6.024026], [5.566815, 7.7e-05, 14.056854], [2.797786, 2.785281, 6.040762], [2.78338, 2.783577, 14.048272], [2.986526, 2.714544, 22.005775], [-0.04086, 0.016637, 0.024484], [5.566913, 0.0, 8.030036], [5.561217, 0.006767, 16.058579], [2.783413, 2.7835, 8.030036], [2.767869, 2.79147, 16.052157], [5.598035, -0.011033, 4.064012], [5.566869, 0.0, 12.045054], [5.51781, 0.05937, 20.088253], [2.798769, 2.771662, 3.974763], [2.783369, 2.7835, 12.045054], [2.782964, 2.859542, 20.079928], [2.809373, 5.551758, 2.016562], [2.783322, 5.566961, 10.037582], [2.769986, 5.5853, 18.037366], [-0.015091, 2.769745, 2.015541], [-4e-05, 2.783461, 10.037508], [5.555551, 2.792126, 18.041558], [2.792584, -0.002274, 6.030112], [2.783417, 3.9e-05, 14.052526], [5.569791, 2.780806, 6.030492], [5.566779, 2.783539, 14.0526], [5.593837, 2.874336, 22.179326], [1.256266, 1.544636, 23.930106], [1.124204, 1.661438, 32.045847], [1.121401, 1.662894, 40.357362], [3.944975, 1.09428, 24.432665], [3.907704, 1.122062, 32.895843], [3.90348, 1.120429, 41.199978], [4.027344, 1.183826, -0.023015], [1.778087, 4.494933, 23.869171], [1.658818, 4.444938, 32.045847], [1.658401, 4.447133, 40.355693], [4.443302, 3.915388, 24.652199], [4.442318, 3.905562, 32.895843], [4.442901, 3.90412, 41.200972], [4.406845, 4.017805, -0.029117], [0.489733, 0.096965, 26.267749], [0.50586, 0.13057, 34.548494], [0.489244, 0.127267, 42.840159], [2.314589, 2.90459, 26.261895], [2.277162, 2.91407, 34.548494], [2.284823, 2.913639, 42.836317], [1.136948, 1.657084, 28.742248], [1.124204, 1.661438, 37.051141], [1.076471, 1.696262, 45.281389], [3.917729, 1.114884, 27.88814], [3.907704, 1.122062, 36.201146], [3.872019, 1.084561, 44.542456], [1.672966, 4.441162, 28.748065], [1.658818, 4.444938, 37.051141], [1.694672, 4.484884, 45.281828], [4.469547, 3.885776, 27.91578], [4.442318, 3.905562, 36.201146], [4.472068, 3.869235, 44.552652], [5.277756, 5.559347, 22.015379], [5.06409, 5.436323, 30.400704], [5.060662, 5.43643, 38.703793], [5.167111, 5.493293, 46.982051], [3.296881, 2.648059, 30.40219], [3.28936, 2.65293, 38.703793], [3.185033, 2.681309, 46.951604], [5.626762, -0.04585, 24.210851], [5.566761, 0.0, 32.470845], [5.560754, 0.000256, 40.7681], [2.781618, 2.779859, 24.212017], [2.783261, 2.7835, 32.470845], [2.785256, 2.784043, 40.768763], [2.785764, 2.814253, -0.015145], [5.572983, -0.007869, 28.327177], [5.566761, 0.0, 36.626143], [5.580861, -0.005552, 44.900327], [2.804131, 2.783772, 28.328373], [2.783261, 2.7835, 36.626143], [2.758913, 2.780014, 44.906242], [2.861336, 5.372809, 26.215126], [2.846447, 5.358532, 34.548494], [2.835478, 5.356785, 42.847679], [5.540394, 2.567175, 26.246862], [5.503575, 2.575032, 34.548494], [5.507024, 2.573171, 42.850401], [2.741094, 0.205229, 22.279655], [2.723911, 0.207376, 30.39476], [2.720075, 0.208468, 38.703793], [2.755396, 0.180882, 46.970075], [0.069842, 2.990304, 30.388604], [0.062947, 2.991968, 38.703793], [-0.009597, 2.943234, 46.974567]]}}, "run_times": ["r²SCAN relaxation of a strained layer in the DFT code, 4 runs (20 atoms): 25 to 106 s each on 16 vCPUs (AMD EPYC, Intel Xeon).", "r²SCAN bands and permittivity of a strained layer in the DFT code, 2 runs (20 atoms): 56 to 102 s each on 16 vCPUs (AMD EPYC, Intel Xeon).", "r²SCAN, HSE06, dielectric-dependent hybrid and spin–orbit levels of a strained layer in the DFT code, 2 runs (20 atoms): 152 to 160 s each on 16 vCPUs (AMD EPYC, Intel Xeon).", "r²SCAN relaxation of the superlattice (120 atoms): 213 s on 16 vCPUs (AMD EPYC)."]}